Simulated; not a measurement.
{"series": "surface segregation, as the cover changes (dopant: Sn; crystal: Ge; face: (001)-2×1; in a cell of four dimers)", "what_changes": "the cover", "about": "These values are gathered from the members' own records, and the series may have further members that aren't given here. A pair of members is compared in the methods that have both. The methods disagree on it if two put it in opposite orders, each by more than any stated margin, and it's otherwise too close to tell if one is within that margin. Signs are counted likewise. A percentage is null where the mean size is within the margin. Agreement between methods doesn't show that they're right.", "quantities": [{"quantity": "the segregation energy from a deep layer to the lowest site in the outermost layer of the atoms that it replaces, with any cover left in place, in eV", "methods_and_checks": ["Plane-wave PAW DFT on slabs in the DFT code, with no zero-point terms. The structures were relaxed with r²SCAN+rVV10, and any other method is a single point on those. This sort of step missed our check against measurements. Against 6 measured segregation enthalpies on Si(001) and Ge(001), r²SCAN+rVV10 was off by 0.29 eV on average (53% of their mean size), and too low in 4. On the same structures the error was 0.30 eV (53%) in HSE06-D3(BJ), 0.26 eV (47%) in rev-vdW-DF2, 0.28 eV (51%) in RPBE. Of 9 differences over 0.3 eV between those cases, r²SCAN+rVV10 had the right sign in 8, and was off by 0.39 eV (72%) on average. The references are all one laboratory's, from growth that may not have reached equilibrium, and no compound was checked. RPBE has no dispersion term, so can put a state that dispersion binds, as it does a large adsorbed molecule, far too high. The methods' agreement is therefore also counted without it. "], "members": [{"member": "Cl", "r²SCAN+rVV10": -0.27, "HSE06-D3(BJ)": -0.22, "rev-vdW-DF2": -0.25, "RPBE": -0.26}, {"member": "H", "r²SCAN+rVV10": -0.07, "HSE06-D3(BJ)": -0.04, "rev-vdW-DF2": -0.09, "RPBE": -0.1}, {"member": "none", "r²SCAN+rVV10": -0.49, "HSE06-D3(BJ)": -0.44, "rev-vdW-DF2": -0.49, "RPBE": -0.51}], "agreement": {"margin": 0.03, "all methods but RPBE": {"on_each_member's_sign": {"agree": 3, "disagree": 0}, "on_each_pair's_order": {"agree": 3, "disagree": 0}}, "all methods": {"on_each_member's_sign": {"agree": 3, "disagree": 0}, "on_each_pair's_order": {"agree": 3, "disagree": 0}}, "HSE06-D3(BJ) against r²SCAN+rVV10": {"on_each_member's_sign": {"agree": 3, "disagree": 0}, "on_each_pair's_order": {"agree": 3, "disagree": 0}, "mean_difference": 0.0433, "mean_absolute_difference_as_percent_of_the_mean_size": 15.7, "mean_absolute_difference_in_changes_between_members_as_percent_of_their_mean_size": 4.8}, "rev-vdW-DF2 against r²SCAN+rVV10": {"on_each_member's_sign": {"agree": 3, "disagree": 0}, "on_each_pair's_order": {"agree": 3, "disagree": 0}, "mean_difference": 0.0, "mean_absolute_difference_as_percent_of_the_mean_size": 4.8, "mean_absolute_difference_in_changes_between_members_as_percent_of_their_mean_size": 9.5}, "RPBE against r²SCAN+rVV10": {"on_each_member's_sign": {"agree": 3, "disagree": 0}, "on_each_pair's_order": {"agree": 3, "disagree": 0}, "mean_difference": -0.0133, "mean_absolute_difference_as_percent_of_the_mean_size": 7.2, "mean_absolute_difference_in_changes_between_members_as_percent_of_their_mean_size": 9.5}}}, {"quantity": "the segregation energy from a deep layer to the lowest site in the second outermost layer of the atoms that it replaces, with any cover left in place, in eV", "methods_and_checks": ["Plane-wave PAW DFT on slabs in the DFT code, with no zero-point terms. The structures were relaxed with r²SCAN+rVV10, and any other method is a single point on those. This sort of step missed our check against measurements. Against 6 measured segregation enthalpies on Si(001) and Ge(001), r²SCAN+rVV10 was off by 0.29 eV on average (53% of their mean size), and too low in 4. On the same structures the error was 0.30 eV (53%) in HSE06-D3(BJ), 0.26 eV (47%) in rev-vdW-DF2, 0.28 eV (51%) in RPBE. Of 9 differences over 0.3 eV between those cases, r²SCAN+rVV10 had the right sign in 8, and was off by 0.39 eV (72%) on average. The references are all one laboratory's, from growth that may not have reached equilibrium, and no compound was checked. RPBE has no dispersion term, so can put a state that dispersion binds, as it does a large adsorbed molecule, far too high. The methods' agreement is therefore also counted without it. "], "members": [{"member": "Cl", "r²SCAN+rVV10": -0.04, "HSE06-D3(BJ)": -0.02, "rev-vdW-DF2": -0.03, "RPBE": -0.01}, {"member": "H", "r²SCAN+rVV10": -0.11, "HSE06-D3(BJ)": -0.09, "rev-vdW-DF2": -0.1, "RPBE": -0.08}, {"member": "none", "r²SCAN+rVV10": -0.22, "HSE06-D3(BJ)": -0.18, "rev-vdW-DF2": -0.22, "RPBE": -0.21}], "agreement": {"margin": 0.03, "all methods but RPBE": {"on_each_member's_sign": {"agree": 2, "disagree": 0, "too_close_to_tell": 1}, "on_each_pair's_order": {"agree": 3, "disagree": 0}}, "all methods": {"on_each_member's_sign": {"agree": 2, "disagree": 0, "too_close_to_tell": 1}, "on_each_pair's_order": {"agree": 3, "disagree": 0}}, "HSE06-D3(BJ) against r²SCAN+rVV10": {"on_each_member's_sign": {"agree": 2, "disagree": 0, "too_close_to_tell": 1}, "on_each_pair's_order": {"agree": 3, "disagree": 0}, "mean_difference": 0.0267, "mean_absolute_difference_as_percent_of_the_mean_size": 21.6, "mean_absolute_difference_in_changes_between_members_as_percent_of_their_mean_size": 11.1}, "rev-vdW-DF2 against r²SCAN+rVV10": {"on_each_member's_sign": {"agree": 2, "disagree": 0, "too_close_to_tell": 1}, "on_each_pair's_order": {"agree": 3, "disagree": 0}, "mean_difference": 0.00667, "mean_absolute_difference_as_percent_of_the_mean_size": 5.4, "mean_absolute_difference_in_changes_between_members_as_percent_of_their_mean_size": 5.6}, "RPBE against r²SCAN+rVV10": {"on_each_member's_sign": {"agree": 2, "disagree": 0, "too_close_to_tell": 1}, "on_each_pair's_order": {"agree": 3, "disagree": 0}, "mean_difference": 0.0233, "mean_absolute_difference_as_percent_of_the_mean_size": 18.9, "mean_absolute_difference_in_changes_between_members_as_percent_of_their_mean_size": 11.1}}}]}